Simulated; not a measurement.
{"formula": "Li6MgO4", "space_group": "P4_2/nmc", "property": "effective masses", "method": {"name": "r²SCAN without spin–orbit coupling or phonons, as the bare bands' conductivity masses, averaged over each edge's carriers at 300 K", "program": "The DFT code and BoltzTraP2 26.3.1", "known_error": "We have no test on bands as narrow as its holes', whose masses depend strongly on the functional, and whose real carriers often hop as small polarons, while in our tests the electrons' masses of 12 semiconductors were 8% off HSE06's."}, "notes": ["A carrier's mass is the harmonic mean over directions.", "The distance to the next band is the least at one k-point, among the states within 0.1 eV of the edge.", "The remaining notes are on the crystal's structure and ground state.", "The gap in r²SCAN is typically 20 to 30% too narrow, by our tests."], "values": {"electron_mass_mₑ": 0.67, "electron_masses_by_direction_mₑ": {"in the ab plane": 0.68, "along c": 0.64}, "electron_density_of_states_mass_mₑ": 0.65, "effective_density_of_conduction_states_at_300_K_per_cm3": 1.3e+19, "conduction_bottom_at": "Γ", "distance_to_the_next_conduction_band_eV": 0.68, "hole_mass_mₑ": 3.4, "hole_masses_by_direction_mₑ": {"in the ab plane": 3.2, "along c": 3.9}, "hole_density_of_states_mass_mₑ": 7.4, "effective_density_of_valence_states_at_300_K_per_cm3": 5.1e+20, "valence_top_at": "Γ", "distance_to_the_next_valence_band_eV": 0.0}, "structure": {"origin_choice": 2, "cell": {"a": 6.508, "c": 4.613}, "sites": [["Li", "4d", 0.25, 0.25, 0.204], ["Li", "8f", 0.5329, 0.4671, 0.25], ["Mg", "2a", 0.75, 0.25, 0.75], ["O", "8g", 0.25, 0.0106, 0.465]], "relaxed_in": "r²SCAN", "starting_structure": "a calculated one from the Alexandria database"}, "ground_state": {"method": "r²SCAN", "program": "dft", "energy_above_hull_meV_per_atom": 19, "magnetic_order": "none"}, "notes_on_the_results": {"notes": ["Two bands meet at the valence top, to within 5 meV."]}, "run_times": {"this_property": ["r²SCAN single point with band energies, 3 runs (22 atoms, 48 k-points): from 5 s (bands at 1 k-point) to 10 s (bands at 42 k-points) on 4 vCPUs (Intel Xeon), summing to 24 s.", "r²SCAN single point with band energies, 4 runs (22 atoms, 48 k-points): from 6 s (bands at 195 k-points) to 11 s (bands at 320 k-points) on 16 vCPUs (Intel Xeon), summing to 35 s.", "BoltzTraP2, band interpolation and Boltzmann transport (22 atoms, 10 bands, 469 irreducible k-points): 18 s on 4 vCPUs (Intel Xeon).", "Together these used 12 vCPU-minutes."]}}